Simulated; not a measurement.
{"formula": "CsYGeS4", "space_group": "P2_1/m", "property": "refractive index and optical absorption", "method": {"name": "r²SCAN+rVV10 by independent particles, moved to HSE06's gap, without excitons, local fields, phonons or spin–orbit coupling", "program": "dft", "known_error": "In our tests on 54 crystals with direct gaps over 1.2 eV, it missed the refractive index measured below the gap by 3% on average, while Abbe numbers were about a quarter too high, and absorption near the edge was often only half the measured."}, "notes": ["The onsets share the error of HSE06's gap. In our tests on 150 semiconductors to which it gave 1 to 4 eV, HSE06 missed the measured gap by 0.3 eV on average, and was up to about 1 eV too narrow in ionic ones.", "The remaining notes are on the crystal's structure and ground state.", "The gap in r²SCAN+rVV10 is typically 20 to 30% too narrow, by our tests."], "caution": "The crystal's structure or ground state is in some doubt; see the notes after the results.", "values": {"refractive_index_at_long_wavelengths": 2.18, "electronic_permittivity": 4.77, "refractive_index_at_589_nm": 2.27, "refractive_index_at_589_nm_by_polarisation": {"at 35° from c": 2.22, "along b": 2.26, "at 16° from a": 2.33}, "birefringence_at_long_wavelengths": 0.084, "birefringence_at_589_nm": 0.105, "abbe_number": 19, "onset_of_direct_absorption_at_1_per_μm_eV": 3.7, "onset_above_band_gap_eV": 0.52, "onset_of_direct_absorption_at_10_per_μm_eV": 4.24, "direct_absorption_at_589_nm_per_μm": 0, "efficiency_of_an_ideal_solar_cell_0.5_μm_thick_by_direct_absorption_percent": 0.7}, "structure": {"cell": {"a": 6.408, "b": 6.709, "c": 9.329, "beta": 109.15}, "sites": [["Cs", "2e", 0.2446, 0.25, 0.4416], ["Y", "2e", 0.2736, 0.25, 0.9521], ["Ge", "2e", 0.7181, 0.25, 0.8357], ["S", "2e", 0.9151, 0.25, 0.6841], ["S", "2e", 0.9375, 0.25, 0.0725], ["S", "4f", 0.486, 0.505, 0.8031]], "relaxed_in": "r²SCAN+rVV10", "starting_structure": "a calculated one from the Alexandria database"}, "ground_state": {"method": "r²SCAN+rVV10", "program": "dft", "energy_above_hull_meV_per_atom": 10, "magnetic_order": "none"}, "notes_on_the_results": {"notes": ["Every transition is moved up by 0.65 eV, which makes the least direct gap 3.29 eV, as in HSE06. The band gap in HSE06 is 3.17 eV, and without phonons nothing is absorbed between the two.", "The transition across r²SCAN+rVV10's least direct gap, at Γ, is forbidden or nearly so: its Kane energy 2|p|²/m is under 0.01 eV. The first transition at that point whose mean Kane energy is 1 eV or more lies 0.86 eV higher.", "Direct absorption that is under 1 per μm, but can still matter in a thick piece, begins at the least direct gap of 3.29 eV.", "Some polarisation reaches 1 per μm at 3.67 eV, and at 3.98 eV all of them do, a spread of 0.31 eV. The first polarisation lies along b and the last at 53° from a, 90° apart.", "Up to 10 eV, the mean ε₂, smoothed by 0.1 eV, has a peak of 8.8 at 7.2 eV.", "Sunlight (AM1.5G) offers 1.1 mA/cm² above the band gap of 3.17 eV, of which a film 500 nm thick on a mirror, with no reflection at its front, absorbs 0.3 by direct transitions. With only the radiative loss of a perfect absorber with that gap, a film's efficiency would be 0.7%.", "The remaining notes are on the crystal's structure and ground state.", "The crystal lies 10 meV per atom above another structure of this formula, one built by analogy with a form of CsSmGeS₄, in space group P2_12_12_1."]}, "run_times": {"this_property": ["HSE06 single point with band energies (14 atoms, 24 k-points, bands at 5 k-points): 37 s on 16 vCPUs (Intel Xeon).", "r²SCAN+rVV10 single point with independent-particle optics (14 atoms, 54 k-points, 136 bands, k·p interpolation between the k-points): 1.8 min on 4 vCPUs (Intel Xeon).", "r²SCAN+rVV10 single point with independent-particle optics (14 atoms, 54 k-points, 1 k-point for the optics, 40 empty bands): 50 s on 4 vCPUs (Intel Xeon).", "Together these used 20 vCPU-minutes."]}}